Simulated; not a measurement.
{"formula": "U2O2Te", "space_group": "I4/mmm", "property": "surface energy and work function", "of": {"face": "(1 0 1)", "termination": "U, with O at 0.38 Å beneath it as cut"}, "method": {"name": "r²SCAN on a slab", "program": "dft", "known_error": "In our r²SCAN tests on four faces of Fe and Ni, work functions were 0.25 to 1.0 eV too low, and Fe's mean surface energy matched measurement; other magnets' are untested."}, "notes": ["The slab was started in the crystal's magnetic order, and no other was tried at the face.", "Its f electrons can settle in other orbitals than the crystal's, which isn't checked directly. In our tests that moved a metal's surface energy by about 0.1 J/m², and made an oxide's far too high.", "The surface stress is rough: in our test on one face of a metal, it went from 0.8 to 1.9 N/m with the mesh and the thickness.", "The moments are sizes, for each element's outermost atoms, however deep those lie. Each is within a sphere whose radius is about 0.4 of its atom's shortest bond, so a change in that bond at the face changes the value by that alone.", "The cut breaks 14.9 U–Te (3.43 to 3.44 Å) and 7.5 U–O (2.35 Å) bonds per nm², for the two new faces together.", "The slab is bare and stoichiometric. A learned potential (PET-OMat) chose its cut and starting positions, from which r²SCAN relaxed it. A reconstruction may have been missed, and no other thickness was tried.", "The values leave out spin–orbit coupling.", "The remaining notes are on the crystal's structure and ground state.", "A partly filled 5f shell has several states in r²SCAN, and a calculation can end in one that is up to 0.1 eV per atom above the lowest, with another gap and another ranking of the magnetic orders. In our tests, r²SCAN's volumes for metals with moments on uranium ran from 4% too small to 7% too large.", "DFT can miss strong correlation in the 5f bands of uranium, so the real states at the Fermi level may be quite different.", "Without a U, r²SCAN can turn an insulating oxide or halide with moments into a metal.", "r²SCAN can give a metal moments that are too large, or that the real one lacks, and can choose the wrong order."], "caution": "Some of these results are doubtful; see the notes after them.", "structure": {"cell": {"a": 3.995, "c": 12.836}, "sites": [["U", "4e", 0, 0, 0.3471], ["O", "4d", 0, 0.5, 0.25], ["Te", "2a", 0, 0, 0]], "relaxed_in": "r²SCAN", "starting_structure": "a calculated one from the Materials Project", "slab": {"atoms": 40, "thickness_A": 15.3, "surface_cell": {"a": 7.01, "b": 7.99, "gamma": 106.5}}}, "values": {"surface_energy_J_per_m2": 0.83, "work_function_eV": null, "tensile_surface_stress_averaged_over_directions_N_per_m": -0.1, "outer_atoms_move_out_from_slab_middle_A": {"U": -0.27}, "moment_within_spheres_of_topmost_atoms_μB": {"U": 2.14}, "their_moment_within_spheres_in_the_crystal_μB": {"U": 2.27}}, "ground_state": {"method": "r²SCAN", "program": "dft", "energy_above_hull_meV_per_atom": 0, "magnetic_order": "ferromagnetic", "kind_of_order_is_decided_in_this_method": false}, "notes_on_the_results": {"notes": ["The crystal has next to no gap, but the slab has one of 0.23 eV, and its Fermi level is taken at the middle of that. So its levels are unreliable, and aren't given as values.", "The final run, on a finer mesh than the relaxation's, leaves forces of up to 0.12 eV/Å, so the moves are rough.", "Another cut of this face gives 0.81 J/m².", "The remaining notes are on the crystal's structure and ground state.", "The ground state's moments on uranium are the spins alone, without the orbital moments that spin–orbit coupling brings. The real moments on uranium, and their order, may be quite different, and in many such metals they vanish.", "The magnetic order is undecided, since the lowest states are too close to rank with confidence.", "Spin–orbit coupling takes the ground state's density of states at the Fermi level from 0.23 to 0.28 per eV per atom."]}, "run_times": {"this_property": ["The learned potential PET-OMat, first guess at the structure, which DFT may not use (20 atoms): 14 s on 4 vCPUs (AMD EPYC).", "The learned potential PET-OMat, screening and relaxations of candidate slabs, 4 runs: from 40 s (at most 96 atoms, 1 face) to 2.4 min (at most 96 atoms, 8 faces) on 16 vCPUs (AMD EPYC), summing to 6.7 min.", "r²SCAN relaxation in a fixed cell, 4 runs (40 atoms, spin-polarised, cell with vacuum): from 9.7 min (30 k-points, 8 steps) to 32 min (25 k-points, 11 steps) on 16 vCPUs (AMD EPYC), summing to 84 min.", "r²SCAN single point, 7 runs (spin-polarised): from 4.7 min (20 atoms, 504 k-points) to 16 min (40 atoms, 49 k-points, cell with vacuum) on 16 vCPUs (AMD EPYC), summing to 58 min.", "r²SCAN single point with band energies (40 atoms, 56 k-points, bands at 20 k-points, spin-polarised, cell with vacuum): 8.8 min on 16 vCPUs (AMD EPYC).", "Together these used 42 vCPU-hours.", "These runs were for 4 cuts of its faces together."]}}